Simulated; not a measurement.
{"formula": "ZrRuB4", "space_group": "Cmmm", "property": "Mössbauer parameters", "of": {"nucleus": "99Ru"}, "method": {"name": "r²SCAN", "program": "dft", "known_error": "In our tests its isomer shifts missed 11 measured ones by 0.06 mm/s on average, of a range of 1.9."}, "notes": ["The parameters are for atoms at rest. Velocities are for the γ ray of 89.4 keV. The coupling is eQVzz, for the excited level's tabulated quadrupole moment Q of +231 mb (Stone, IAEA, INDC(NDS)-0833, 2021).", "The isomer shift is against Ru metal, from the density at the nucleus by a straight line that is fitted to the measured shifts of 11 sites. Four of those are complex ions, which we calculated in salts of our own choice. We haven't compared this nucleus's calculated couplings with measured ones."], "caution": "Some of these results are doubtful; see the notes after them.", "structure": {"cell": {"a": 7.235, "b": 9.196, "c": 3.43}, "sites": [["Zr", "4i", 0, 0.2006, 0], ["Ru", "4g", 0.3106, 0, 0], ["B", "4h", 0.1181, 0, 0.5], ["B", "4j", 0, 0.4062, 0.5], ["B", "8q", 0.2217, 0.3391, 0.5]], "relaxed_in": "r²SCAN", "starting_structure": "a calculated one, made by putting other elements into a structure from the Materials Project or the Crystallography Open Database and relaxing it with the learned potential PET-OMat"}, "values": {"sites": {"Ru": {"isomer_shift_mm_per_s": -0.26, "quadrupole_coupling_mm_per_s": 0.05, "Vzz_1e21_V_per_m2": 0.7, "asymmetry": 0.12, "Vzz_axis": "along b"}}}, "ground_state": {"method": "r²SCAN", "program": "dft", "energy_above_hull_meV_per_atom": 30, "magnetic_order": "none"}, "notes_on_the_results": {"notes": ["At Ru, a coarser mesh of k-points changes the quadrupole coupling by 0.01 mm/s.", "By Löwdin's projections, Ru's d orbitals hold 7.14 electrons, and dxy + dx²−y² − (dxz + dyz)/2 − dz² is −0.06, with z along the axis of Vzz. These counts move charge from anions to cations, so they compare only between sites with like neighbours, and to about 0.03 electron. A positive imbalance makes Vzz more positive, but uneven p orbitals, which aren't counted, often outweigh it."]}, "run_times": {"this_property": ["r²SCAN single point with electric field gradients (12 atoms, 1,620 k-points): 10 s on 16 vCPUs (AMD EPYC).", "r²SCAN single point with electric field gradients (12 atoms, 784 k-points): 18 s on 4 vCPUs (AMD EPYC).", "r²SCAN single point (12 atoms, 784 k-points): 26 s on 4 vCPUs (AMD EPYC).", "Together these used 5.6 vCPU-minutes."]}}